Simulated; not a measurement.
{"formula": "Cu(SCN)2", "space_group": "P-1", "property": "orbital make-up of the electronic states", "method": {"name": "r²SCAN+rVV10, with Löwdin's projections of the states", "program": "our DFT code", "known_error": "In our tests on 61 crystals, our DFT code and VASP agreed within 0.05 eV on a centre and 1 point on a share nine times in ten, but another choice of orbitals often changes a share by 10 to 60% of itself, and typically moves a centre by 0.1 eV, or by 0.3 for an early metal's d and 0.7 for a metal's p."}, "notes": ["Our DFT code projects the states on free atoms' orbitals, made orthogonal by Löwdin's method, and our own script averages over energy, so counts and shares are approximate.", "A shell's centre is the mean energy of the middle 80% of its filled states, over all its element's atoms, and its marks are the means around their 10% and 90% points. Its count includes its share of the bonds, so a formally empty shell has one too.", "What a shell has below the lowest energy that is counted, as in the 2s bands of N, O and F, is left out, so its count can be short.", "Energies are from the valence-band top, and states are counted down to −12 eV. A shell may have gaps between its marks, so its centre is a mean and needn't be a level. Weight in a distant band can pull a mark far out, and the centre too.", "The shares of the highest filled and the lowest empty state are means over any states that are degenerate with them. Those within 0.3 eV can differ, since a flatter band nearby can outweigh that state.", "The rest of the states lies in shells that aren't named, such as most elements' outer s, or in no orbital, as between the atoms. Most metals' empty p shells aren't projected on, so their neighbours' counts and shares take in part of that weight.", "The remaining notes are on the crystal's structure and ground state.", "Without a U, the gap in r²SCAN+rVV10 of a compound with moments on an open d shell can be several times too narrow.", "r²SCAN+rVV10 can choose the wrong magnetic order, or give one to a crystal that really has none."], "values": {"filled_shells": {"Cu 3d": {"electrons_per_atom": 9.4, "centre_eV": -2.56, "lower_mark_eV": -4.8, "upper_mark_eV": -1.1}, "C 2p": {"electrons_per_atom": 2.1, "centre_eV": -4.62, "lower_mark_eV": -6.0, "upper_mark_eV": -2.7}, "N 2p": {"electrons_per_atom": 3.8, "centre_eV": -4.52, "lower_mark_eV": -7.9, "upper_mark_eV": -0.9}, "S 3p": {"electrons_per_atom": 4.2, "centre_eV": -2.81, "lower_mark_eV": -6.6, "upper_mark_eV": -0.4}}, "shares_within_0.3_eV_of_the_valence_band_top_percent": {"S 3p": 53, "Cu 3d": 22, "N 2p": 19, "C 2p": 1, "the rest": 5}, "shares_within_0.3_eV_of_the_conduction_band_bottom_percent": {"Cu 3d": 44, "S 3p": 31, "N 2p": 14, "C 2p": 2, "the rest": 9}, "shares_of_the_highest_filled_state_percent": {"S 3p": 60, "N 2p": 20, "Cu 3d": 19, "the rest": 1}, "shares_of_the_lowest_empty_state_percent": {"Cu 3d": 43, "S 3p": 31, "N 2p": 15, "C 2p": 2, "the rest": 9}}, "structure": {"cell": {"a": 3.829, "b": 5.47, "c": 6.006, "alpha": 79.43, "beta": 85.27, "gamma": 71.05}, "sites": [["Cu", "1a", 0, 0, 0], ["C", "2i", 0.2268, 0.5131, 0.7868], ["N", "2i", 0.1621, 0.7196, 0.8379], ["S", "2i", 0.3232, 0.225, 0.7145]], "relaxed_in": "r²SCAN+rVV10", "starting_structure": "a measured one from the Crystallography Open Database"}, "ground_state": {"method": "r²SCAN+rVV10", "program": "our DFT code", "energy_above_hull_meV_per_atom": 341, "magnetic_order": "antiferromagnetic"}, "run_times": {"this_property": ["Our DFT code, r²SCAN+rVV10 single point with density of states (14 atoms, 150 k-points, 990-point k-mesh for the density of states, spin-polarised): 73 s on 16 vCPUs (Intel Xeon)."]}}